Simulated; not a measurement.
{"material": "amorphous Mg₀.₈Si₀.₂O₁.₀₃N₀.₁₁ on 4H-SiC", "family": "amorphous insulators on GaN and silicon carbide", "design": {"channel": "4H-SiC", "host": "Mg", "guest": "Si", "share": 0.2, "nitrogen": 0.1}, "what": "one periodic stack of amorphous Mg₀.₈Si₀.₂O₁.₀₃N₀.₁₁ and 4H-SiC(0001), with two interfaces", "formula": "Mg44C120H24N8O66Si131", "method": "Quenched from the melt with the learned potential PET-MAD, and partly relaxed in r²SCAN with the channel's inner planes held. The barriers use this stack's line-up, HSE06 edges for the channel, and dielectric-dependent PBE0 edges for the vibrating glass. The channel is two mirrored halves, whose backs are capped with hydrogen and face each other across a gap.", "check_against_measurements": {"summary": "Barriers for holes were compared with 18 photoemission values from three groups, mostly of simple oxides on GaN. A change of insulator within one group's values was 0.63 eV off, against 1.03 eV for predicting no change, but among the metal oxides alone it was hardly better than predicting no change. Barriers for electrons failed the same check (1.6 eV off, no better than no change), and oxynitrides, the interface's own dipole and the other properties are unchecked.", "properties": {"barrier for holes": {"bar": "missed, with an error in a change of 0.63 eV, where 0.5 was allowed and predicting no change gives 1.03", "least_change_taken_as_resolved": "0.65 eV"}}, "failed": {"barrier for electrons": "an error in a change of 1.63 eV, against a bar of 0.50 and 1.60 for predicting no change"}}, "known_limit": "Against 12 measured cases on GaN and SiC, ten of this method's conduction edges were within about 0.8 eV, as often high as low. MgO's was about 3 eV too low, and that of an oxide of Al and Ti 1.5 eV too high. So a change in the barrier for electrons between insulators was no better than predicting none.", "caveats": ["By our own rule, a cell is partly crystallised if its cations' strongest Bragg peak is over half a perfect crystal's. Glassy ones have 0.15 to 0.4 of it, and some lie between.", "The hybrid's gaps of these glasses can miss those of real films by about 2 eV either way. Silica's is 9.9 eV against a measured 8.9 (Afanas'ev and Stesmans, 2000), and MgO's barriers on GaN are 2.3 eV for holes and 0.1 for electrons, against a measured 1.2 and 2.8 (Supardan and colleagues, 2019)."], "why_null": "On GaN, this method put the conduction edge about 3 eV too low for MgO, and 1.5 eV too high for an oxide of Al and Ti, so it gives no barrier for electrons for insulators like those.", "quench_ps": 14.1, "partly_crystallised": false, "strongest_bragg_peak_of_the_cations": 0.383, "barriers_ev": {"electrons": null, "holes": 1.885}, "r2scan_gap_at_one_k_point_ev": 2.7, "largest_force_left_ev_angstrom": 0.05, "structure_from_learned_potential": {"lattice_angstrom": [[9.228, 5.328, 0.0], [-9.228, 5.328, 0.0], [0.0, 0.0, 45.289]], "sites_fractional": [["Si", 0.9999, 0.4987, 0.6058], ["Si", 0.1671, 0.8353, 0.6053], ["Si", 1.0, 0.9994, 0.6047], ["Si", 0.1688, 0.3384, 0.6041], ["Si", 0.3371, 0.6712, 0.6031], ["Si", 0.3396, 0.1688, 0.6053], ["Si", 0.5014, 0.5104, 0.6049], ["Si", 0.6729, 0.8393, 0.603], ["Si", 0.4986, 0.0011, 0.6063], ["Si", 0.6699, 0.3364, 0.6065], ["Si", 0.8337, 0.6668, 0.606], ["Si", 0.8346, 0.1686, 0.6062], ["C", 0.168, 0.6672, 0.5918], ["C", 0.334, 0.0008, 0.5911], ["C", 0.1698, 0.169, 0.592], ["C", 0.3357, 0.5049, 0.5906], ["C", 0.5032, 0.8372, 0.5911], ["C", 0.5039, 0.3413, 0.5927], ["C", 0.6695, 0.6699, 0.591], ["C", 0.8364, 0.0035, 0.5908], ["C", 0.6654, 0.168, 0.5922], ["C", 0.8351, 0.5013, 0.592], ["C", 0.9995, 0.8324, 0.5914], ["C", 0.0013, 0.3354, 0.591], ["Si", 0.1666, 0.6664, 0.5496], ["Si", 0.3334, 0.0003, 0.5496], ["Si", 0.167, 0.1666, 0.5498], ["Si", 0.3337, 0.5007, 0.5489], ["Si", 0.5005, 0.8345, 0.5492], ["Si", 0.5009, 0.335, 0.55], ["Si", 0.6674, 0.6668, 0.5492], ["Si", 0.8339, 0.0008, 0.5493], ["Si", 0.6662, 0.167, 0.5502], ["Si", 0.8336, 0.4999, 0.5499], ["Si", 0.9998, 0.8329, 0.5496], ["Si", 0.9997, 0.3336, 0.5496], ["C", 0.1667, 0.5, 0.5357], ["C", 0.3333, 0.8333, 0.5357], ["C", 0.1667, 1.0, 0.5357], ["C", 0.3333, 0.3333, 0.5357], ["C", 0.5, 0.6667, 0.5357], ["C", 0.5, 0.1667, 0.5357], ["C", 0.6667, 0.5, 0.5357], ["C", 0.8333, 0.8333, 0.5357], ["C", 0.6667, 1.0, 0.5357], ["C", 0.8333, 0.3333, 0.5357], ["C", 0.0, 0.6667, 0.5357], ["C", 0.0, 0.1667, 0.5357], ["Si", 0.1667, 0.5, 0.4939], ["Si", 0.3333, 0.8333, 0.4939], ["Si", 0.1667, 1.0, 0.4939], ["Si", 0.3333, 0.3333, 0.4939], ["Si", 0.5, 0.6667, 0.4939], ["Si", 0.5, 0.1667, 0.4939], ["Si", 0.6667, 0.5, 0.4939], ["Si", 0.8333, 0.8333, 0.4939], ["Si", 0.6667, 1.0, 0.4939], ["Si", 0.8333, 0.3333, 0.4939], ["Si", 0.0, 0.6667, 0.4939], ["Si", 0.0, 0.1667, 0.4939], ["C", 0.1667, 0.6667, 0.48], ["C", 0.3333, 0.0, 0.48], ["C", 0.1667, 0.1667, 0.48], ["C", 0.3333, 0.5, 0.48], ["C", 0.5, 0.8333, 0.48], ["C", 0.5, 0.3333, 0.48], ["C", 0.6667, 0.6667, 0.48], ["C", 0.8333, 0.0, 0.48], ["C", 0.6667, 0.1667, 0.48], ["C", 0.8333, 0.5, 0.48], ["C", 0.0, 0.8333, 0.48], ["C", 0.0, 0.3333, 0.48], ["Si", 0.1667, 0.6667, 0.4383], ["Si", 0.3333, 0.0, 0.4383], ["Si", 0.1667, 0.1667, 0.4383], ["Si", 0.3333, 0.5, 0.4383], ["Si", 0.5, 0.8333, 0.4383], ["Si", 0.5, 0.3333, 0.4383], ["Si", 0.6667, 0.6667, 0.4383], ["Si", 0.8333, 0.0, 0.4383], ["Si", 0.6667, 0.1667, 0.4383], ["Si", 0.8333, 0.5, 0.4383], ["Si", 0.0, 0.8333, 0.4383], ["Si", 0.0, 0.3333, 0.4383], ["C", 1.0, 0.5, 0.4245], ["C", 0.1667, 0.8333, 0.4245], ["C", 0.0, 0.0, 0.4245], ["C", 0.1667, 0.3333, 0.4245], ["C", 0.3333, 0.6667, 0.4245], ["C", 0.3333, 0.1667, 0.4245], ["C", 0.5, 0.5, 0.4245], ["C", 0.6667, 0.8333, 0.4245], ["C", 0.5, 1.0, 0.4245], ["C", 0.6667, 0.3333, 0.4245], ["C", 0.8333, 0.6667, 0.4245], ["C", 0.8333, 0.1667, 0.4245], ["Si", 1.0, 0.5, 0.3827], ["Si", 0.1667, 0.8333, 0.3827], ["Si", 0.0, 0.0, 0.3827], ["Si", 0.1667, 0.3333, 0.3827], ["Si", 0.3333, 0.6667, 0.3827], ["Si", 0.3333, 0.1667, 0.3827], ["Si", 0.5, 0.5, 0.3827], ["Si", 0.6667, 0.8333, 0.3827], ["Si", 0.5, 1.0, 0.3827], ["Si", 0.6667, 0.3333, 0.3827], ["Si", 0.8333, 0.6667, 0.3827], ["Si", 0.8333, 0.1667, 0.3827], ["C", 0.1667, 0.6667, 0.3688], ["C", 0.3333, 0.0, 0.3688], ["C", 0.1667, 0.1667, 0.3688], ["C", 0.3333, 0.5, 0.3688], ["C", 0.5, 0.8333, 0.3688], ["C", 0.5, 0.3333, 0.3688], ["C", 0.6667, 0.6667, 0.3688], ["C", 0.8333, 0.0, 0.3688], ["C", 0.6667, 0.1667, 0.3688], ["C", 0.8333, 0.5, 0.3688], ["C", 0.0, 0.8333, 0.3688], ["C", 0.0, 0.3333, 0.3688], ["H", 0.1667, 0.6667, 0.3452], ["H", 0.3333, 0.0, 0.3452], ["H", 0.1667, 0.1667, 0.3452], ["H", 0.3333, 0.5, 0.3452], ["H", 0.5, 0.8333, 0.3452], ["H", 0.5, 0.3333, 0.3452], ["H", 0.6667, 0.6667, 0.3452], ["H", 0.8333, 0.0, 0.3452], ["H", 0.6667, 0.1667, 0.3452], ["H", 0.8333, 0.5, 0.3452], ["H", 0.0, 0.8333, 0.3452], ["H", 0.0, 0.3333, 0.3452], ["Si", 0.9982, 0.5063, 0.9992], ["Si", 0.1688, 0.839, 0.0011], ["Si", 0.0047, 0.0043, 0.9993], ["Si", 0.1678, 0.3391, 0.9985], ["Si", 0.3318, 0.6696, 0.9995], ["Si", 0.3336, 0.1702, 0.9997], ["Si", 0.499, 0.5084, 0.9982], ["Si", 0.671, 0.8399, 0.0011], ["Si", 0.5075, 0.0104, 0.0009], ["Si", 0.67, 0.3409, 0.9994], ["Si", 0.8307, 0.6704, 0.0012], ["Si", 0.8359, 0.1705, 0.999], ["C", 0.1664, 0.6708, 0.0135], ["C", 0.3366, 0.0047, 0.0142], ["C", 0.1686, 0.1725, 0.0136], ["C", 0.3325, 0.5039, 0.0135], ["C", 0.5014, 0.8378, 0.0131], ["C", 0.5004, 0.3389, 0.0121], ["C", 0.6661, 0.6714, 0.0147], ["C", 0.8373, 0.0059, 0.0134], ["C", 0.6722, 0.1743, 0.0139], ["C", 0.834, 0.506, 0.0141], ["C", 0.0007, 0.8357, 0.0139], ["C", 0.0001, 0.3382, 0.0127], ["Si", 0.1664, 0.6671, 0.0556], ["Si", 0.3339, 0.0009, 0.0559], ["Si", 0.1671, 0.1681, 0.0553], ["Si", 0.3332, 0.5004, 0.0552], ["Si", 0.5001, 0.8336, 0.0554], ["Si", 0.4998, 0.3344, 0.0548], ["Si", 0.6662, 0.6671, 0.056], ["Si", 0.8343, 0.0013, 0.0555], ["Si", 0.668, 0.1683, 0.0556], ["Si", 0.8334, 0.5009, 0.0557], ["Si", 0.0, 0.8336, 0.0558], ["Si", 0.9999, 0.334, 0.055], ["C", 0.1667, 0.5, 0.0694], ["C", 0.3333, 0.8333, 0.0694], ["C", 0.1667, 1.0, 0.0694], ["C", 0.3333, 0.3333, 0.0694], ["C", 0.5, 0.6667, 0.0694], ["C", 0.5, 0.1667, 0.0694], ["C", 0.6667, 0.5, 0.0694], ["C", 0.8333, 0.8333, 0.0694], ["C", 0.6667, 1.0, 0.0694], ["C", 0.8333, 0.3333, 0.0694], ["C", 0.0, 0.6667, 0.0694], ["C", 0.0, 0.1667, 0.0694], ["Si", 0.1667, 0.5, 0.1112], ["Si", 0.3333, 0.8333, 0.1112], ["Si", 0.1667, 1.0, 0.1112], ["Si", 0.3333, 0.3333, 0.1112], ["Si", 0.5, 0.6667, 0.1112], ["Si", 0.5, 0.1667, 0.1112], ["Si", 0.6667, 0.5, 0.1112], ["Si", 0.8333, 0.8333, 0.1112], ["Si", 0.6667, 1.0, 0.1112], ["Si", 0.8333, 0.3333, 0.1112], ["Si", 0.0, 0.6667, 0.1112], ["Si", 0.0, 0.1667, 0.1112], ["C", 0.1667, 0.6667, 0.1251], ["C", 0.3333, 0.0, 0.1251], ["C", 0.1667, 0.1667, 0.1251], ["C", 0.3333, 0.5, 0.1251], ["C", 0.5, 0.8333, 0.1251], ["C", 0.5, 0.3333, 0.1251], ["C", 0.6667, 0.6667, 0.1251], ["C", 0.8333, 0.0, 0.1251], ["C", 0.6667, 0.1667, 0.1251], ["C", 0.8333, 0.5, 0.1251], ["C", 0.0, 0.8333, 0.1251], ["C", 0.0, 0.3333, 0.1251], ["Si", 0.1667, 0.6667, 0.1668], ["Si", 0.3333, 0.0, 0.1668], ["Si", 0.1667, 0.1667, 0.1668], ["Si", 0.3333, 0.5, 0.1668], ["Si", 0.5, 0.8333, 0.1668], ["Si", 0.5, 0.3333, 0.1668], ["Si", 0.6667, 0.6667, 0.1668], ["Si", 0.8333, 0.0, 0.1668], ["Si", 0.6667, 0.1667, 0.1668], ["Si", 0.8333, 0.5, 0.1668], ["Si", 0.0, 0.8333, 0.1668], ["Si", 0.0, 0.3333, 0.1668], ["C", 1.0, 0.5, 0.1806], ["C", 0.1667, 0.8333, 0.1806], ["C", 0.0, 0.0, 0.1806], ["C", 0.1667, 0.3333, 0.1806], ["C", 0.3333, 0.6667, 0.1806], ["C", 0.3333, 0.1667, 0.1806], ["C", 0.5, 0.5, 0.1806], ["C", 0.6667, 0.8333, 0.1806], ["C", 0.5, 1.0, 0.1806], ["C", 0.6667, 0.3333, 0.1806], ["C", 0.8333, 0.6667, 0.1806], ["C", 0.8333, 0.1667, 0.1806], ["Si", 1.0, 0.5, 0.2224], ["Si", 0.1667, 0.8333, 0.2224], ["Si", 0.0, 0.0, 0.2224], ["Si", 0.1667, 0.3333, 0.2224], ["Si", 0.3333, 0.6667, 0.2224], ["Si", 0.3333, 0.1667, 0.2224], ["Si", 0.5, 0.5, 0.2224], ["Si", 0.6667, 0.8333, 0.2224], ["Si", 0.5, 1.0, 0.2224], ["Si", 0.6667, 0.3333, 0.2224], ["Si", 0.8333, 0.6667, 0.2224], ["Si", 0.8333, 0.1667, 0.2224], ["C", 0.1667, 0.6667, 0.2363], ["C", 0.3333, 0.0, 0.2363], ["C", 0.1667, 0.1667, 0.2363], ["C", 0.3333, 0.5, 0.2363], ["C", 0.5, 0.8333, 0.2363], ["C", 0.5, 0.3333, 0.2363], ["C", 0.6667, 0.6667, 0.2363], ["C", 0.8333, 0.0, 0.2363], ["C", 0.6667, 0.1667, 0.2363], ["C", 0.8333, 0.5, 0.2363], ["C", 0.0, 0.8333, 0.2363], ["C", 0.0, 0.3333, 0.2363], ["H", 0.1667, 0.6667, 0.2599], ["H", 0.3333, 0.0, 0.2599], ["H", 0.1667, 0.1667, 0.2599], ["H", 0.3333, 0.5, 0.2599], ["H", 0.5, 0.8333, 0.2599], ["H", 0.5, 0.3333, 0.2599], ["H", 0.6667, 0.6667, 0.2599], ["H", 0.8333, 0.0, 0.2599], ["H", 0.6667, 0.1667, 0.2599], ["H", 0.8333, 0.5, 0.2599], ["H", 0.0, 0.8333, 0.2599], ["H", 0.0, 0.3333, 0.2599], ["O", 0.6242, 0.418, 0.9059], ["O", 0.5222, 0.0226, 0.9648], ["Si", 0.1684, 0.0054, 0.949], ["Mg", 0.4341, 0.7104, 0.7871], ["Mg", 0.9875, 0.1109, 0.8363], ["Mg", 0.3678, 0.3789, 0.8264], ["Mg", 0.3987, 0.7506, 0.8808], ["O", 0.1805, 0.8575, 0.9635], ["O", 0.0854, 0.2263, 0.7433], ["Si", 0.5733, 0.6737, 0.7157], ["Mg", 0.954, 0.2877, 0.7595], ["Mg", 0.6255, 0.5978, 0.7749], ["O", 0.1966, 0.1924, 0.6951], ["Mg", 0.3966, 0.9935, 0.7463], ["O", 0.1851, 0.3514, 0.64], ["O", 0.4798, 0.988, 0.6424], ["O", 0.2421, 0.6307, 0.803], ["Mg", 0.0014, 0.6723, 0.6647], ["Mg", 0.1453, 0.1041, 0.882], ["N", 0.5275, 0.7717, 0.6915], ["O", 0.541, 0.0566, 0.8161], ["O", 0.0372, 0.6784, 0.8106], ["N", 0.5067, 0.5405, 0.961], ["N", 0.7494, 0.4174, 0.8539], ["O", 0.0018, 0.999, 0.6407], ["Mg", 0.8791, 0.7993, 0.8929], ["O", 0.3416, 0.2491, 0.7437], ["O", 0.9652, 0.7862, 0.6955], ["O", 0.7316, 0.5673, 0.8053], ["O", 0.3761, 0.803, 0.7544], ["O", 0.1695, 0.9719, 0.8526], ["O", 0.1819, 0.9971, 0.9141], ["Mg", 0.9979, 0.8419, 0.8263], ["O", 0.669, 0.3402, 0.6432], ["Mg", 0.8452, 0.3272, 0.8303], ["Mg", 0.6306, 0.484, 0.6646], ["O", 0.4784, 0.1808, 0.872], ["O", 0.9038, 0.0321, 0.7006], ["Si", 0.6639, 0.682, 0.9505], ["Mg", 0.2843, 0.4, 0.7524], ["N", 0.9789, 0.9927, 0.8008], ["O", 0.6706, 0.6264, 0.6961], ["Mg", 0.6676, 0.1852, 0.9416], ["Mg", 0.7696, 0.0812, 0.8819], ["O", 0.6676, 0.8306, 0.6401], ["Mg", 0.7179, 0.0291, 0.7113], ["N", 0.0187, 0.9977, 0.9623], ["O", 0.1056, 0.4862, 0.7429], ["O", 0.167, 0.3538, 0.9624], ["Mg", 0.8617, 0.5309, 0.7811], ["Mg", 0.1748, 0.0799, 0.7808], ["Mg", 0.1779, 0.4292, 0.8761], ["Si", 0.0392, 0.5582, 0.7205], ["O", 0.5491, 0.5102, 0.8491], ["O", 0.991, 0.5101, 0.963], ["O", 0.836, 0.1702, 0.641], ["Si", 0.3452, 0.1996, 0.7101], ["N", 0.9229, 0.0253, 0.8925], ["O", 0.3197, 0.6754, 0.9633], ["Si", 0.1407, 0.6297, 0.8295], ["Mg", 0.3301, 0.6776, 0.7208], ["Mg", 0.1129, 0.6447, 0.9301], ["O", 0.3156, 0.1435, 0.9636], ["O", 0.5551, 0.178, 0.7544], ["Mg", 0.1267, 0.8661, 0.7211], ["N", 0.1684, 0.6639, 0.6948], ["O", 0.3219, 0.0343, 0.7059], ["Si", 0.6371, 0.3045, 0.8827], ["Mg", 0.8425, 0.3018, 0.6703], ["O", 0.6906, 0.8403, 0.9639], ["Mg", 0.3672, 0.8638, 0.9473], ["Mg", 0.6718, 0.1455, 0.7807], ["Mg", 0.542, 0.5353, 0.892], ["Mg", 0.8712, 0.867, 0.6711], ["O", 0.8029, 0.6637, 0.9643], ["O", 0.8365, 0.165, 0.9615], ["O", 0.359, 0.6795, 0.6418], ["O", 0.6868, 0.4789, 0.7507], ["O", 0.3591, 0.2128, 0.8049], ["O", 0.4996, 0.307, 0.6939], ["Mg", 0.8231, 0.6296, 0.7214], ["Mg", 0.1509, 0.4809, 0.6655], ["O", 0.183, 0.2742, 0.8534], ["Mg", 0.9957, 0.3433, 0.9426], ["O", 0.6709, 0.1697, 0.6947], ["O", 0.3482, 0.1704, 0.6413], ["O", 0.4207, 0.5055, 0.7865], ["O", 0.3722, 0.559, 0.8953], ["Mg", 0.1751, 0.1725, 0.6528], ["O", 0.6846, 0.3467, 0.9638], ["O", 0.9578, 0.6526, 0.9073], ["O", 0.6668, 0.7548, 0.746], ["O", 0.2399, 0.7405, 0.8549], ["O", 0.578, 0.9114, 0.8633], ["O", 0.7971, 0.1186, 0.8359], ["O", 0.8753, 0.4688, 0.7042], ["O", 0.2967, 0.7961, 0.9105], ["Mg", 0.6648, 0.3109, 0.7224], ["O", 0.9997, 0.4976, 0.6426], ["O", 0.0273, 0.3143, 0.6918], ["O", 0.8477, 0.3412, 0.7876], ["O", 0.083, 0.464, 0.9091], ["O", 0.5079, 0.5504, 0.6432], ["O", 0.6214, 0.8672, 0.8045], ["O", 0.1631, 0.8223, 0.6411], ["Mg", 0.2008, 0.864, 0.884], ["Si", 0.6251, 0.9776, 0.8304], ["Mg", 0.8743, 0.0113, 0.9373], ["Mg", 0.7875, 0.5098, 0.9348], ["Mg", 0.4981, 0.3043, 0.7727], ["Mg", 0.5188, 0.1613, 0.6659], ["O", 0.4109, 0.5474, 0.7251], ["Mg", 0.801, 0.9431, 0.7766], ["Mg", 0.3243, 0.5184, 0.9389], ["O", 0.8342, 0.7126, 0.8537], ["Si", 0.0441, 0.1885, 0.7085], ["Si", 0.5191, 0.7087, 0.6565], ["O", 0.0017, 0.6546, 0.7454], ["O", 0.8248, 0.6597, 0.6426], ["O", 0.6942, 0.7059, 0.9157], ["O", 0.7775, 0.0886, 0.7535], ["Mg", 0.9294, 0.4763, 0.884], ["Mg", 0.1787, 0.7417, 0.7746], ["N", 0.7498, 0.2508, 0.9004], ["Mg", 0.382, 0.093, 0.8358], ["Mg", 0.3176, 0.8301, 0.6649], ["O", 0.2032, 0.9314, 0.7612], ["O", 0.0453, 0.4706, 0.8464], ["Si", 0.7167, 0.5511, 0.8413]]}, "structure_after_r2scan": {"lattice_angstrom": [[9.228, 5.328, 0.0], [-9.228, 5.328, 0.0], [0.0, 0.0, 45.289]], "sites_fractional": [["Si", 0.997, 0.4945, 0.6059], ["Si", 0.1631, 0.8308, 0.6058], ["Si", 0.9976, 0.9959, 0.6047], ["Si", 0.167, 0.3353, 0.6041], ["Si", 0.3343, 0.6675, 0.6036], ["Si", 0.3379, 0.1665, 0.6053], ["Si", 0.4995, 0.5068, 0.6044], ["Si", 0.6691, 0.8352, 0.6033], ["Si", 0.4944, 0.9948, 0.6062], ["Si", 0.6672, 0.3324, 0.6067], ["Si", 0.8323, 0.6658, 0.6059], ["Si", 0.8317, 0.1643, 0.6061], ["C", 0.1657, 0.6642, 0.5921], ["C", 0.331, 0.9976, 0.5914], ["C", 0.1679, 0.1662, 0.5919], ["C", 0.3335, 0.5019, 0.5905], ["C", 0.5004, 0.8331, 0.591], ["C", 0.5022, 0.3383, 0.5925], ["C", 0.6674, 0.6675, 0.5908], ["C", 0.8335, 0.9996, 0.5909], ["C", 0.6625, 0.1641, 0.5923], ["C", 0.8327, 0.4985, 0.5922], ["C", 0.9984, 0.8306, 0.591], ["C", 0.999, 0.3318, 0.5911], ["Si", 0.1663, 0.6659, 0.5498], ["Si", 0.3326, 0.9994, 0.5498], ["Si", 0.1667, 0.1661, 0.5499], ["Si", 0.3334, 0.5004, 0.549], ["Si", 0.5001, 0.8338, 0.5493], ["Si", 0.5008, 0.3346, 0.55], ["Si", 0.6672, 0.6666, 0.5493], ["Si", 0.8333, 0.9999, 0.5494], ["Si", 0.6656, 0.1662, 0.5503], ["Si", 0.8331, 0.4994, 0.5501], ["Si", 0.9997, 0.8327, 0.5497], ["Si", 0.9994, 0.333, 0.5497], ["C", 0.1667, 0.5, 0.5357], ["C", 0.3333, 0.8333, 0.5357], ["C", 0.1667, 1.0, 0.5357], ["C", 0.3333, 0.3333, 0.5357], ["C", 0.5, 0.6667, 0.5357], ["C", 0.5, 0.1667, 0.5357], ["C", 0.6667, 0.5, 0.5357], ["C", 0.8333, 0.8333, 0.5357], ["C", 0.6667, 1.0, 0.5357], ["C", 0.8333, 0.3333, 0.5357], ["C", 0.0, 0.6667, 0.5357], ["C", 0.0, 0.1667, 0.5357], ["Si", 0.1667, 0.5, 0.4939], ["Si", 0.3333, 0.8333, 0.4939], ["Si", 0.1667, 1.0, 0.4939], ["Si", 0.3333, 0.3333, 0.4939], ["Si", 0.5, 0.6667, 0.4939], ["Si", 0.5, 0.1667, 0.4939], ["Si", 0.6667, 0.5, 0.4939], ["Si", 0.8333, 0.8333, 0.4939], ["Si", 0.6667, 1.0, 0.4939], ["Si", 0.8333, 0.3333, 0.4939], ["Si", 0.0, 0.6667, 0.4939], ["Si", 0.0, 0.1667, 0.4939], ["C", 0.1667, 0.6667, 0.48], ["C", 0.3333, 0.0, 0.48], ["C", 0.1667, 0.1667, 0.48], ["C", 0.3333, 0.5, 0.48], ["C", 0.5, 0.8333, 0.48], ["C", 0.5, 0.3333, 0.48], ["C", 0.6667, 0.6667, 0.48], ["C", 0.8333, 0.0, 0.48], ["C", 0.6667, 0.1667, 0.48], ["C", 0.8333, 0.5, 0.48], ["C", 0.0, 0.8333, 0.48], ["C", 0.0, 0.3333, 0.48], ["Si", 0.1667, 0.6667, 0.4383], ["Si", 0.3333, 0.0, 0.4383], ["Si", 0.1667, 0.1667, 0.4383], ["Si", 0.3333, 0.5, 0.4383], ["Si", 0.5, 0.8333, 0.4383], ["Si", 0.5, 0.3333, 0.4383], ["Si", 0.6667, 0.6667, 0.4383], ["Si", 0.8333, 0.0, 0.4383], ["Si", 0.6667, 0.1667, 0.4383], ["Si", 0.8333, 0.5, 0.4383], ["Si", 0.0, 0.8333, 0.4383], ["Si", 0.0, 0.3333, 0.4383], ["C", 1.0, 0.5, 0.4245], ["C", 0.1667, 0.8333, 0.4245], ["C", 0.0, 0.0, 0.4245], ["C", 0.1667, 0.3333, 0.4245], ["C", 0.3333, 0.6667, 0.4245], ["C", 0.3333, 0.1667, 0.4245], ["C", 0.5, 0.5, 0.4245], ["C", 0.6667, 0.8333, 0.4245], ["C", 0.5, 1.0, 0.4245], ["C", 0.6667, 0.3333, 0.4245], ["C", 0.8333, 0.6667, 0.4245], ["C", 0.8333, 0.1667, 0.4245], ["Si", 1.0, 0.5, 0.3827], ["Si", 0.1667, 0.8333, 0.3827], ["Si", 0.0, 0.0, 0.3827], ["Si", 0.1667, 0.3333, 0.3827], ["Si", 0.3333, 0.6667, 0.3827], ["Si", 0.3333, 0.1667, 0.3827], ["Si", 0.5, 0.5, 0.3827], ["Si", 0.6667, 0.8333, 0.3827], ["Si", 0.5, 1.0, 0.3827], ["Si", 0.6667, 0.3333, 0.3827], ["Si", 0.8333, 0.6667, 0.3827], ["Si", 0.8333, 0.1667, 0.3827], ["C", 0.1667, 0.6667, 0.3688], ["C", 0.3333, 0.0, 0.3688], ["C", 0.1667, 0.1667, 0.3688], ["C", 0.3333, 0.5, 0.3688], ["C", 0.5, 0.8333, 0.3688], ["C", 0.5, 0.3333, 0.3688], ["C", 0.6667, 0.6667, 0.3688], ["C", 0.8333, 0.0, 0.3688], ["C", 0.6667, 0.1667, 0.3688], ["C", 0.8333, 0.5, 0.3688], ["C", 0.0, 0.8333, 0.3688], ["C", 0.0, 0.3333, 0.3688], ["H", 0.1667, 0.6667, 0.3452], ["H", 0.3333, 0.0, 0.3452], ["H", 0.1667, 0.1667, 0.3452], ["H", 0.3333, 0.5, 0.3452], ["H", 0.5, 0.8333, 0.3452], ["H", 0.5, 0.3333, 0.3452], ["H", 0.6667, 0.6667, 0.3452], ["H", 0.8333, 0.0, 0.3452], ["H", 0.6667, 0.1667, 0.3452], ["H", 0.8333, 0.5, 0.3452], ["H", 0.0, 0.8333, 0.3452], ["H", 0.0, 0.3333, 0.3452], ["Si", 0.9976, 0.5013, 0.9997], ["Si", 0.167, 0.834, 0.0015], ["Si", 0.0034, 0.9998, 0.9991], ["Si", 0.1674, 0.334, 0.9992], ["Si", 0.3308, 0.6648, 0.9998], ["Si", 0.3318, 0.1644, 0.9995], ["Si", 0.4977, 0.502, 0.9988], ["Si", 0.6693, 0.8345, 0.0007], ["Si", 0.5044, 0.004, 0.0006], ["Si", 0.6692, 0.3353, 0.9991], ["Si", 0.8298, 0.6654, 0.0012], ["Si", 0.8334, 0.1641, 0.9993], ["C", 0.1656, 0.6667, 0.0137], ["C", 0.3352, 0.0003, 0.0143], ["C", 0.1676, 0.1679, 0.0137], ["C", 0.3319, 0.4999, 0.0138], ["C", 0.5007, 0.8333, 0.013], ["C", 0.4996, 0.3334, 0.012], ["C", 0.6655, 0.6672, 0.0147], ["C", 0.8355, 0.0003, 0.0133], ["C", 0.6698, 0.1688, 0.0138], ["C", 0.8328, 0.5013, 0.0141], ["C", 0.999, 0.8315, 0.014], ["C", 0.9988, 0.3331, 0.0129], ["Si", 0.1662, 0.6664, 0.0556], ["Si", 0.3338, 0.0002, 0.0558], ["Si", 0.1669, 0.1672, 0.0552], ["Si", 0.333, 0.4997, 0.0553], ["Si", 0.5001, 0.8329, 0.0553], ["Si", 0.4995, 0.3332, 0.0547], ["Si", 0.6661, 0.6665, 0.0559], ["Si", 0.834, 0.0003, 0.0554], ["Si", 0.6675, 0.1673, 0.0554], ["Si", 0.8332, 0.5002, 0.0556], ["Si", 0.9996, 0.8328, 0.0557], ["Si", 0.9995, 0.333, 0.0551], ["C", 0.1667, 0.5, 0.0694], ["C", 0.3333, 0.8333, 0.0694], ["C", 0.1667, 1.0, 0.0694], ["C", 0.3333, 0.3333, 0.0694], ["C", 0.5, 0.6667, 0.0694], ["C", 0.5, 0.1667, 0.0694], ["C", 0.6667, 0.5, 0.0694], ["C", 0.8333, 0.8333, 0.0694], ["C", 0.6667, 1.0, 0.0694], ["C", 0.8333, 0.3333, 0.0694], ["C", 0.0, 0.6667, 0.0694], ["C", 0.0, 0.1667, 0.0694], ["Si", 0.1667, 0.5, 0.1112], ["Si", 0.3333, 0.8333, 0.1112], ["Si", 0.1667, 1.0, 0.1112], ["Si", 0.3333, 0.3333, 0.1112], ["Si", 0.5, 0.6667, 0.1112], ["Si", 0.5, 0.1667, 0.1112], ["Si", 0.6667, 0.5, 0.1112], ["Si", 0.8333, 0.8333, 0.1112], ["Si", 0.6667, 1.0, 0.1112], ["Si", 0.8333, 0.3333, 0.1112], ["Si", 0.0, 0.6667, 0.1112], ["Si", 0.0, 0.1667, 0.1112], ["C", 0.1667, 0.6667, 0.1251], ["C", 0.3333, 0.0, 0.1251], ["C", 0.1667, 0.1667, 0.1251], ["C", 0.3333, 0.5, 0.1251], ["C", 0.5, 0.8333, 0.1251], ["C", 0.5, 0.3333, 0.1251], ["C", 0.6667, 0.6667, 0.1251], ["C", 0.8333, 0.0, 0.1251], ["C", 0.6667, 0.1667, 0.1251], ["C", 0.8333, 0.5, 0.1251], ["C", 0.0, 0.8333, 0.1251], ["C", 0.0, 0.3333, 0.1251], ["Si", 0.1667, 0.6667, 0.1668], ["Si", 0.3333, 0.0, 0.1668], ["Si", 0.1667, 0.1667, 0.1668], ["Si", 0.3333, 0.5, 0.1668], ["Si", 0.5, 0.8333, 0.1668], ["Si", 0.5, 0.3333, 0.1668], ["Si", 0.6667, 0.6667, 0.1668], ["Si", 0.8333, 0.0, 0.1668], ["Si", 0.6667, 0.1667, 0.1668], ["Si", 0.8333, 0.5, 0.1668], ["Si", 0.0, 0.8333, 0.1668], ["Si", 0.0, 0.3333, 0.1668], ["C", 1.0, 0.5, 0.1806], ["C", 0.1667, 0.8333, 0.1806], ["C", 0.0, 0.0, 0.1806], ["C", 0.1667, 0.3333, 0.1806], ["C", 0.3333, 0.6667, 0.1806], ["C", 0.3333, 0.1667, 0.1806], ["C", 0.5, 0.5, 0.1806], ["C", 0.6667, 0.8333, 0.1806], ["C", 0.5, 1.0, 0.1806], ["C", 0.6667, 0.3333, 0.1806], ["C", 0.8333, 0.6667, 0.1806], ["C", 0.8333, 0.1667, 0.1806], ["Si", 1.0, 0.5, 0.2224], ["Si", 0.1667, 0.8333, 0.2224], ["Si", 0.0, 0.0, 0.2224], ["Si", 0.1667, 0.3333, 0.2224], ["Si", 0.3333, 0.6667, 0.2224], ["Si", 0.3333, 0.1667, 0.2224], ["Si", 0.5, 0.5, 0.2224], ["Si", 0.6667, 0.8333, 0.2224], ["Si", 0.5, 1.0, 0.2224], ["Si", 0.6667, 0.3333, 0.2224], ["Si", 0.8333, 0.6667, 0.2224], ["Si", 0.8333, 0.1667, 0.2224], ["C", 0.1667, 0.6667, 0.2363], ["C", 0.3333, 0.0, 0.2363], ["C", 0.1667, 0.1667, 0.2363], ["C", 0.3333, 0.5, 0.2363], ["C", 0.5, 0.8333, 0.2363], ["C", 0.5, 0.3333, 0.2363], ["C", 0.6667, 0.6667, 0.2363], ["C", 0.8333, 0.0, 0.2363], ["C", 0.6667, 0.1667, 0.2363], ["C", 0.8333, 0.5, 0.2363], ["C", 0.0, 0.8333, 0.2363], ["C", 0.0, 0.3333, 0.2363], ["H", 0.1667, 0.6667, 0.2599], ["H", 0.3333, 0.0, 0.2599], ["H", 0.1667, 0.1667, 0.2599], ["H", 0.3333, 0.5, 0.2599], ["H", 0.5, 0.8333, 0.2599], ["H", 0.5, 0.3333, 0.2599], ["H", 0.6667, 0.6667, 0.2599], ["H", 0.8333, 0.0, 0.2599], ["H", 0.6667, 0.1667, 0.2599], ["H", 0.8333, 0.5, 0.2599], ["H", 0.0, 0.8333, 0.2599], ["H", 0.0, 0.3333, 0.2599], ["O", 0.6122, 0.3887, 0.9057], ["O", 0.5148, 0.0107, 0.9644], ["Si", 0.165, 0.9952, 0.9491], ["Mg", 0.4154, 0.666, 0.7878], ["Mg", 0.9666, 0.0682, 0.8378], ["Mg", 0.3517, 0.3382, 0.8271], ["Mg", 0.3762, 0.7146, 0.8812], ["O", 0.177, 0.8502, 0.9641], ["O", 0.0682, 0.1949, 0.7428], ["Si", 0.5567, 0.6352, 0.7158], ["Mg", 0.9352, 0.25, 0.7601], ["Mg", 0.6063, 0.5547, 0.7748], ["O", 0.1799, 0.1544, 0.6953], ["Mg", 0.3761, 0.9485, 0.7477], ["O", 0.1838, 0.3461, 0.6399], ["O", 0.4694, 0.9727, 0.6421], ["O", 0.2261, 0.5886, 0.8046], ["Mg", 0.988, 0.6548, 0.6643], ["Mg", 0.1389, 0.0735, 0.8812], ["N", 0.5216, 0.7446, 0.6927], ["O", 0.5162, 0.0087, 0.8162], ["O", 0.017, 0.6325, 0.811], ["N", 0.5045, 0.5293, 0.9615], ["N", 0.7322, 0.3837, 0.8536], ["O", 0.0008, 0.9944, 0.6406], ["Mg", 0.8599, 0.7775, 0.8911], ["O", 0.3175, 0.2009, 0.7445], ["O", 0.9445, 0.7556, 0.6968], ["O", 0.7165, 0.5344, 0.8053], ["O", 0.359, 0.7603, 0.7556], ["O", 0.1477, 0.9295, 0.8528], ["O", 0.1767, 0.9775, 0.9144], ["Mg", 0.9781, 0.7998, 0.8256], ["O", 0.6597, 0.3288, 0.6435], ["Mg", 0.8231, 0.286, 0.8307], ["Mg", 0.5759, 0.4307, 0.6658], ["O", 0.4576, 0.1535, 0.8715], ["O", 0.8884, 0.0048, 0.6999], ["Si", 0.6595, 0.67, 0.9507], ["Mg", 0.2691, 0.3601, 0.7523], ["N", 0.9618, 0.9545, 0.8012], ["O", 0.6424, 0.574, 0.6967], ["Mg", 0.6627, 0.1719, 0.9416], ["Mg", 0.7468, 0.0433, 0.8814], ["O", 0.6587, 0.8217, 0.6404], ["Mg", 0.7004, 0.9919, 0.7113], ["N", 0.0167, 0.9919, 0.962], ["O", 0.0855, 0.4539, 0.744], ["O", 0.1674, 0.3451, 0.9632], ["Mg", 0.8409, 0.4899, 0.7813], ["Mg", 0.1599, 0.0394, 0.7825], ["Mg", 0.1595, 0.3907, 0.8772], ["Si", 0.022, 0.5265, 0.7211], ["O", 0.5317, 0.4758, 0.8494], ["O", 0.9912, 0.5005, 0.9635], ["O", 0.8301, 0.1608, 0.6408], ["Si", 0.322, 0.1521, 0.7109], ["N", 0.9107, 0.9985, 0.8908], ["O", 0.3192, 0.6673, 0.9636], ["Si", 0.1191, 0.5837, 0.8302], ["Mg", 0.3136, 0.6425, 0.7211], ["Mg", 0.1024, 0.6185, 0.9295], ["O", 0.3115, 0.1353, 0.9634], ["O", 0.5352, 0.1339, 0.7544], ["Mg", 0.1012, 0.8257, 0.7238], ["N", 0.1527, 0.6366, 0.6958], ["O", 0.2977, 0.9868, 0.7069], ["Si", 0.6187, 0.2712, 0.8823], ["Mg", 0.8362, 0.2784, 0.6723], ["O", 0.6879, 0.8303, 0.9631], ["Mg", 0.3578, 0.8527, 0.9465], ["Mg", 0.652, 0.1022, 0.7809], ["Mg", 0.5259, 0.5034, 0.8922], ["Mg", 0.8723, 0.8499, 0.6695], ["O", 0.8007, 0.6554, 0.9642], ["O", 0.8328, 0.155, 0.9619], ["O", 0.3548, 0.6729, 0.6423], ["O", 0.6668, 0.4348, 0.7511], ["O", 0.3431, 0.1718, 0.8058], ["O", 0.477, 0.2614, 0.6953], ["Mg", 0.8008, 0.5914, 0.7214], ["Mg", 0.1405, 0.4657, 0.6657], ["O", 0.1702, 0.2396, 0.8539], ["Mg", 0.9949, 0.3314, 0.9451], ["O", 0.66, 0.1385, 0.6947], ["O", 0.3494, 0.173, 0.6414], ["O", 0.4023, 0.4614, 0.7864], ["O", 0.3554, 0.5266, 0.8964], ["Mg", 0.1717, 0.1675, 0.6527], ["O", 0.6855, 0.3381, 0.9635], ["O", 0.9515, 0.6323, 0.9059], ["O", 0.6537, 0.7119, 0.7459], ["O", 0.2111, 0.6931, 0.8563], ["O", 0.5576, 0.8685, 0.8634], ["O", 0.774, 0.0761, 0.8355], ["O", 0.86, 0.4326, 0.705], ["O", 0.2822, 0.7698, 0.9106], ["Mg", 0.6478, 0.2724, 0.7233], ["O", 0.9945, 0.4881, 0.6425], ["O", 0.0233, 0.2895, 0.6911], ["O", 0.8252, 0.2996, 0.7879], ["O", 0.0637, 0.4343, 0.9091], ["O", 0.501, 0.5398, 0.6426], ["O", 0.6034, 0.8239, 0.8047], ["O", 0.1538, 0.8128, 0.6417], ["Mg", 0.1638, 0.8151, 0.885], ["Si", 0.604, 0.9332, 0.8303], ["Mg", 0.8722, 0.9999, 0.9363], ["Mg", 0.7755, 0.4994, 0.9339], ["Mg", 0.4783, 0.2597, 0.773], ["Mg", 0.5203, 0.1432, 0.6652], ["O", 0.3919, 0.511, 0.7248], ["Mg", 0.7837, 0.902, 0.7767], ["Mg", 0.3244, 0.507, 0.9405], ["O", 0.8151, 0.6787, 0.8536], ["Si", 0.03, 0.1586, 0.708], ["Si", 0.5126, 0.6961, 0.6566], ["O", 0.9805, 0.6199, 0.7458], ["O", 0.8293, 0.6671, 0.6419], ["O", 0.6832, 0.6778, 0.9156], ["O", 0.76, 0.0485, 0.7538], ["Mg", 0.9111, 0.4422, 0.8838], ["Mg", 0.1602, 0.6957, 0.7754], ["N", 0.7278, 0.2124, 0.8991], ["Mg", 0.3626, 0.0497, 0.8364], ["Mg", 0.3034, 0.8204, 0.6666], ["O", 0.1862, 0.8886, 0.7635], ["O", 0.0237, 0.4237, 0.8464], ["Si", 0.6988, 0.5167, 0.8412]]}, "definitions": "The barrier for holes is the channel's valence edge less the insulator's, and that for electrons is the insulator's conduction edge less the channel's. By our own rule, the glass's valence edge passes over one filled level for every 20 anions, which in oxides usually puts it 0.2 to 0.7 eV under the highest, and with nitrogen can put it further. Its conduction edge passes over up to as many empty levels that are spread over fewer than ten atoms.", "run_times": ["r²SCAN and HSE06 on the channel's crystal (8 atoms): 8 s on 16 vCPUs (Intel Xeon).", "melt, quench and vibrations of the glass with PET-MAD, 6 runs (129 atoms): 1,455 to 1,826 s each on 4 vCPUs (Intel Xeon).", "r²SCAN relaxation of the glass in the DFT code, 6 runs (129 atoms): 192 to 346 s each on 16 vCPUs (Intel Xeon).", "levels of the glass in the DFT code, once with HSE06 and twice with dielectric-dependent PBE0, 6 runs (129 atoms): 408 to 715 s each on 16 vCPUs (Intel Xeon).", "melt and quench of the insulator on the channel with PET-MAD, 10 runs (297 atoms): 570 to 1,697 s each on 16 vCPUs (AMD EPYC, Intel Xeon).", "r²SCAN relaxation of the stack in the DFT code, 10 runs (393 atoms): 175 to 640 s each on 16 vCPUs (Intel Xeon)."]}